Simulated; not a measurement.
{"material": "amorphous SiO₂/largely crystalline HfO₂ with an oxide layer of 75% Al and 25% Lu", "family": "dipole layers between amorphous silica and largely crystalline hafnia", "design": {"dopant": "Al", "codopant": "Lu", "share": 25}, "added_cations_1e14_per_cm2": {"Al": 5.44, "Lu": 1.81}, "method": "Learned potentials made this structure. NEP89 quenched the two films, and PET-MAD relaxed them, and then, with every mass set to 25 u, melted the middle of the stack at 5000 K, held it at 3200 K for 4.5 ps, cooled it to 1400 K in 9 ps and then to 100 K, and relaxed it. r²SCAN at 500 eV (PAW, Γ point, dipole correction) then relaxed it for up to 12 steps, towards 0.12 eV/Å. Atoms tagged 0 stayed where the potentials put them, and those tagged 2 moved as one body. The undoped stacks' and crystalline oxides' values were calculated beforehand in the DFT code, with the same PAW files. A threshold shift is the vacuum step of a blank, which is the same stack with a layer of HfO₂, less this stack's.", "check_against_measurements": "This method missed its check: for six elements, differences between mean shifts were 0.32 V off, where 0.25 was allowed and predicting no change gives 0.44. That supports a large change's direction, and not its size. The other quantities are unchecked. Measured with Al alone, in other stacks: +40 mV for each 10¹⁴/cm² (Suarez-Segovia et al., IEEE Electron Device Letters), and +0.12 V for 0.56 nm of its oxide (Zheng et al., IEEE Transactions on Electron Devices, 2022). No measured shift was compared for Lu.", "limits": "There is no silicon channel, gate metal or fixed charge, and the layer was put at the interface by hand. The potentials have no explicit long-range electrostatics. PET-MAD's energies favour large dipoles more than r²SCAN's do, so it probably exaggerates differences between layers. The slab's free faces can set its gap. The melt's height is fixed by an assumed volume for each oxide, which the added thickness mostly repeats.", "note": "This is one small glass. Its step scatters from glass to glass by 0.6 to 1.2 V, depending on the layer, so only the mean of many is a prediction. A state's shares are as the DFT code divides it among the atoms, and another division would give other shares.", "zero_of_the_shifts": "The blank only adds HfO₂ to HfO₂, which should shift nothing, yet its vacuum step lies 0.26 ± 0.05 V from that of the stack with no layer, for an unknown cause. So the zero of these shifts is unsure by about that much, and those from the blank were mostly more negative than the measured ones. This layer's mean shift is negative from the blank and positive from the stack with no layer, so the calculation doesn't show which way it moves a threshold.", "threshold_shift_of_all_cells_V": {"mean": -0.041, "standard_error": 0.077, "cells": 127, "mean_from_the_stack_with_no_layer": 0.223}, "r2SCAN": {"vacuum_step_hafnia_less_silica_eV": -0.729, "slab_gap_eV": 4.379, "highest_filled_state_shares": {"Si": 0.01, "O": 0.95, "Hf": 0.04, "Al": 0.01, "Lu": 0.0}, "lowest_empty_state_shares": {"Si": 0.0, "O": 0.39, "Hf": 0.6, "Al": 0.0, "Lu": 0.0}, "threshold_shift_V": -1.576, "largest_force_left_eV_per_angstrom": 0.113, "dopants": {"Al": {"effective_coordination_number": 4.24, "oxygen_bond_angstrom": 1.801, "share_of_its_oxygens_on_Si": 0.5, "share_of_its_oxygens_on_Hf": 0.45}, "Lu": {"effective_coordination_number": 4.31, "oxygen_bond_angstrom": 2.179, "share_of_its_oxygens_on_Si": 0.78, "share_of_its_oxygens_on_Hf": 0.22}}, "Si_O_Si_bridges": 38, "oxygens_on_one_Si": 20, "O_O_bonds": 0}, "structure_from_the_learned_potentials": {"cell_angstrom": [10.5, 10.5, 29.0], "elements": "Si O Si Si Si O O Si O O Si O O O O O Si O Si O O O O Si O Si Si O O O O Si O O O Si Si Si O O O Si Si Si Si O Si O O O O O O Si O O Si O O O O O O O O O Si O O Si O O Hf Hf O O O O Hf O Hf O O O O O O O Hf O O O O Hf Hf O O O Hf Hf O O Hf Hf O O O Hf O O O O O O O Hf Hf O Hf O O O O O O O O Hf O Hf O Hf Hf O O Hf O Hf O Hf O Hf Hf O Al O O Lu O O O O O Al Al Al Al O O O Al O Lu O", "tags": "00010100000110000111010101100011010000111011011010101100001101001110101121222121112211121121222212212221221122112221221111221112121121122122111111111111111111111111", "positions_angstrom": [[4.517, 4.554, 6.344], [3.075, 4.313, 7.038], [4.161, 9.939, 6.362], [6.405, 5.81, 13.427], [8.043, 7.101, 6.427], [4.308, 0.53, 10.424], [4.951, 3.144, 5.688], [3.866, 0.668, 8.842], [1.1, 3.578, 8.705], [8.564, 9.489, 8.793], [5.426, 1.963, 6.705], [8.574, 0.611, 10.9], [7.656, 2.642, 12.293], [9.339, 2.092, 8.433], [1.422, 2.11, 6.597], [8.844, 5.83, 5.831], [1.598, 0.598, 7.178], [4.678, 10.384, 12.884], [3.768, 4.454, 13.472], [7.498, 8.643, 10.824], [9.036, 8.365, 6.489], [3.576, 2.957, 12.941], [6.899, 2.22, 7.271], [8.756, 1.339, 16.67], [2.257, 0.732, 8.656], [6.257, 7.586, 10.92], [8.763, 9.572, 10.392], [7.51, 6.721, 7.925], [4.508, 1.939, 8.059], [8.569, 0.456, 6.536], [0.45, 9.045, 16.081], [0.928, 9.042, 12.036], [5.689, 4.797, 7.451], [0.541, 9.902, 13.316], [2.621, 10.382, 6.142], [6.006, 6.187, 8.224], [9.541, 4.578, 6.546], [8.461, 1.982, 7.052], [4.893, 8.461, 11.112], [5.877, 6.444, 9.8], [10.253, 9.14, 10.881], [9.264, 9.726, 7.326], [0.209, 7.496, 15.699], [2.674, 1.256, 16.206], [1.624, 3.633, 7.152], [1.509, 6.706, 14.836], [8.979, 2.023, 11.588], [5.227, 0.574, 5.89], [6.724, 6.641, 12.106], [0.638, 4.596, 6.287], [0.324, 4.972, 13.066], [5.017, 7.252, 7.503], [3.692, 2.504, 16.454], [4.028, 9.765, 11.515], [9.304, 4.631, 8.18], [4.519, 5.859, 5.354], [5.155, 7.275, 5.876], [0.322, 10.137, 7.37], [5.627, 6.75, 14.419], [10.115, 1.902, 12.773], [6.736, 7.377, 5.492], [0.221, 6.76, 17.158], [4.384, 8.617, 5.455], [4.37, 9.854, 8.001], [2.868, 5.629, 12.775], [9.637, 3.214, 10.619], [1.372, 6.142, 13.186], [8.979, 3.137, 6.03], [2.437, 9.492, 11.511], [10.008, 3.449, 9.065], [3.636, 4.785, 15.051], [7.134, 1.335, 16.836], [3.663, 2.96, 22.126], [1.942, 6.764, 19.45], [8.906, 1.549, 21.641], [3.665, 1.587, 23.6], [1.916, 4.077, 21.824], [5.726, 1.52, 14.498], [0.164, 2.963, 22.122], [7.321, 2.695, 20.023], [5.664, 1.553, 19.563], [9.806, 4.571, 15.706], [5.412, 1.549, 21.64], [3.661, 6.847, 23.571], [0.302, 5.457, 19.449], [0.196, 7.938, 19.932], [7.332, 0.242, 19.657], [1.918, 9.334, 21.812], [5.257, 6.676, 19.507], [7.024, 4.101, 16.199], [7.164, 4.408, 23.645], [2.337, 0.563, 17.692], [3.66, 4.405, 23.646], [0.167, 8.217, 22.092], [5.412, 5.555, 23.21], [8.912, 4.074, 21.83], [8.772, 8.133, 18.258], [3.67, 9.643, 23.63], [8.917, 0.293, 23.218], [0.078, 9.101, 18.113], [5.412, 4.075, 21.834], [0.166, 4.408, 23.639], [7.166, 8.214, 22.097], [3.626, 4.008, 18.287], [0.163, 6.847, 23.564], [5.409, 6.802, 21.618], [3.635, 2.45, 19.875], [8.943, 6.515, 19.482], [5.421, 9.332, 21.815], [1.916, 6.807, 21.614], [5.083, 10.478, 18.425], [5.462, 2.986, 18.193], [7.161, 1.589, 23.602], [0.168, 9.645, 23.63], [0.166, 1.588, 23.591], [8.98, 1.513, 19.53], [3.668, 8.215, 22.094], [7.161, 6.848, 23.573], [5.798, 2.634, 16.204], [2.069, 8.43, 18.185], [3.623, 10.471, 15.687], [9.382, 7.178, 14.898], [8.908, 6.804, 21.615], [7.17, 9.644, 23.636], [7.009, 5.639, 19.459], [3.684, 7.956, 19.997], [0.221, 0.208, 19.419], [1.915, 5.555, 23.203], [7.185, 6.61, 16.561], [7.161, 2.961, 22.127], [0.086, 2.692, 20.076], [7.071, 9.298, 18.332], [8.913, 5.555, 23.205], [5.089, 5.425, 17.756], [6.959, 8.109, 19.983], [5.419, 0.293, 23.219], [1.92, 1.551, 21.639], [0.168, 4.549, 17.579], [8.916, 9.332, 21.813], [1.919, 0.293, 23.216], [5.469, 8.031, 17.904], [1.697, 1.633, 19.458], [3.751, 9.233, 17.447], [8.977, 10.47, 17.563], [6.926, 5.147, 17.68], [8.764, 5.101, 17.996], [5.954, 9.252, 15.698], [9.391, 3.746, 13.824], [5.416, 4.524, 13.062], [2.311, 5.465, 17.42], [1.473, 1.49, 15.188], [1.681, 3.16, 18.14], [9.279, 1.407, 15.154], [5.702, 7.497, 16.0], [5.098, 10.348, 14.653], [2.932, 6.144, 15.896], [0.19, 0.858, 14.165], [7.813, 5.209, 13.967], [3.833, 7.609, 16.14], [1.038, 7.465, 12.354], [8.441, 5.833, 15.557], [3.52, 5.37, 19.775], [5.468, 2.16, 12.529], [9.429, 2.451, 17.68]]}, "structure_after_r2SCAN": {"cell_angstrom": [10.5, 10.5, 29.0], "elements": "Si O Si Si Si O O Si O O Si O O O O O Si O Si O O O O Si O Si Si O O O O Si O O O Si Si Si O O O Si Si Si Si O Si O O O O O O Si O O Si O O O O O O O O O Si O O Si O O Hf Hf O O O O Hf O Hf O O O O O O O Hf O O O O Hf Hf O O O Hf Hf O O Hf Hf O O O Hf O O O O O O O Hf Hf O Hf O O O O O O O O Hf O Hf O Hf Hf O O Hf O Hf O Hf O Hf Hf O Al O O Lu O O O O O Al Al Al Al O O O Al O Lu O", "tags": "00010100000110000111010101100011010000111011011010101100001101001110101121222121112211121121222212212221221122112221221111221112121121122122111111111111111111111111", "positions_angstrom": [[4.517, 4.554, 6.344], [3.075, 4.313, 7.038], [4.161, 9.939, 6.362], [6.134, 5.853, 13.442], [8.043, 7.101, 6.427], [4.236, 0.535, 10.436], [4.951, 3.144, 5.688], [3.866, 0.668, 8.842], [1.1, 3.578, 8.705], [8.564, 9.489, 8.793], [5.426, 1.963, 6.705], [8.428, 0.645, 10.861], [7.488, 2.69, 12.222], [9.339, 2.092, 8.433], [1.422, 2.11, 6.597], [8.844, 5.83, 5.831], [1.598, 0.598, 7.178], [4.519, 10.372, 12.89], [3.517, 4.448, 13.468], [7.394, 8.668, 10.808], [9.036, 8.365, 6.489], [3.376, 2.933, 12.966], [6.899, 2.22, 7.271], [8.483, 1.342, 16.651], [2.257, 0.732, 8.656], [6.149, 7.62, 10.913], [8.663, 9.6, 10.392], [7.51, 6.721, 7.925], [4.508, 1.939, 8.059], [8.569, 0.456, 6.536], [0.201, 9.071, 16.079], [0.796, 9.058, 12.053], [5.689, 4.797, 7.451], [0.397, 9.921, 13.324], [2.621, 10.382, 6.142], [6.006, 6.187, 8.224], [9.541, 4.578, 6.546], [8.461, 1.982, 7.052], [4.768, 8.482, 11.044], [5.851, 6.447, 9.796], [10.147, 9.19, 10.889], [9.264, 9.726, 7.326], [-0.049, 7.526, 15.686], [2.411, 1.272, 16.209], [1.624, 3.633, 7.152], [1.246, 6.711, 14.83], [8.834, 2.054, 11.554], [5.227, 0.574, 5.89], [6.525, 6.718, 12.16], [0.638, 4.596, 6.287], [0.021, 5.009, 13.078], [5.017, 7.252, 7.503], [3.404, 2.532, 16.455], [3.901, 9.764, 11.512], [9.304, 4.631, 8.18], [4.519, 5.859, 5.354], [5.155, 7.275, 5.876], [0.322, 10.137, 7.37], [5.32, 6.77, 14.428], [9.908, 1.91, 12.783], [6.736, 7.377, 5.492], [-0.086, 6.78, 17.14], [4.384, 8.617, 5.455], [4.37, 9.854, 8.001], [2.581, 5.576, 12.75], [9.57, 3.215, 10.601], [1.111, 6.141, 13.19], [8.979, 3.137, 6.03], [2.313, 9.488, 11.52], [10.008, 3.449, 9.065], [3.371, 4.798, 15.037], [6.865, 1.365, 16.835], [3.352, 2.979, 22.123], [1.639, 6.786, 19.453], [8.596, 1.568, 21.638], [3.354, 1.607, 23.598], [1.605, 4.097, 21.821], [5.508, 1.542, 14.506], [-0.146, 2.983, 22.119], [7.012, 2.717, 20.014], [5.356, 1.557, 19.572], [9.508, 4.615, 15.716], [5.101, 1.569, 21.637], [3.35, 6.867, 23.569], [0.004, 5.485, 19.428], [-0.107, 7.961, 19.927], [7.044, 0.27, 19.619], [1.607, 9.354, 21.809], [4.959, 6.708, 19.502], [6.711, 4.108, 16.197], [6.853, 4.428, 23.642], [2.047, 0.578, 17.682], [3.349, 4.425, 23.644], [-0.144, 8.237, 22.09], [5.101, 5.575, 23.207], [8.601, 4.094, 21.827], [8.475, 8.143, 18.268], [3.359, 9.663, 23.628], [8.606, 0.313, 23.215], [-0.223, 9.123, 18.109], [5.101, 4.095, 21.832], [-0.145, 4.427, 23.636], [6.856, 8.234, 22.094], [3.329, 4.033, 18.305], [-0.148, 6.867, 23.561], [5.098, 6.822, 21.615], [3.328, 2.47, 19.879], [8.647, 6.527, 19.484], [5.11, 9.352, 21.812], [1.605, 6.827, 21.611], [4.776, 10.502, 18.421], [5.161, 3.002, 18.214], [6.85, 1.609, 23.599], [-0.143, 9.665, 23.628], [-0.145, 1.608, 23.589], [8.665, 1.56, 19.524], [3.357, 8.235, 22.091], [6.85, 6.867, 23.57], [5.509, 2.646, 16.234], [1.765, 8.443, 18.192], [3.386, 10.507, 15.687], [9.122, 7.246, 14.874], [8.597, 6.824, 21.612], [6.859, 9.664, 23.633], [6.706, 5.678, 19.44], [3.392, 8.005, 19.981], [-0.091, 0.242, 19.392], [1.604, 5.575, 23.2], [6.907, 6.632, 16.551], [6.85, 2.981, 22.124], [-0.226, 2.722, 20.066], [6.783, 9.313, 18.31], [8.602, 5.575, 23.202], [4.788, 5.45, 17.738], [6.638, 8.145, 19.98], [5.108, 0.313, 23.216], [1.609, 1.571, 21.636], [-0.14, 4.559, 17.574], [8.605, 9.352, 21.81], [1.608, 0.313, 23.214], [5.178, 8.053, 17.89], [1.385, 1.661, 19.452], [3.442, 9.248, 17.464], [8.689, 10.459, 17.509], [6.63, 5.17, 17.662], [8.462, 5.108, 18.008], [5.733, 9.273, 15.705], [9.095, 3.747, 13.839], [5.158, 4.572, 13.02], [2.022, 5.487, 17.412], [1.206, 1.517, 15.202], [1.391, 3.182, 18.141], [9.019, 1.409, 15.134], [5.423, 7.528, 16.004], [4.874, 10.371, 14.671], [2.676, 6.152, 15.899], [-0.044, 0.86, 14.17], [7.525, 5.238, 13.998], [3.543, 7.644, 16.14], [0.852, 7.478, 12.349], [8.192, 5.914, 15.551], [3.223, 5.407, 19.781], [5.28, 2.179, 12.538], [9.166, 2.456, 17.651]]}, "run_times": ["melt and quench of 2 cells with the learned potential PET-MAD, 64 runs (164 atoms): 2,126 to 6,002 s each on 4 vCPUs (AMD EPYC, Intel Xeon).", "r²SCAN relaxation, 128 runs (164 atoms): 113 to 1,000 s each on 16 vCPUs (AMD EPYC, Intel Xeon).", "HSE06 single point, 4 runs (164 atoms): 379 to 558 s each on 16 vCPUs (AMD EPYC)."]}